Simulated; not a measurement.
{"formula": "Cr3Se8", "space_group": "R-3", "property": "magnetocrystalline anisotropy and orbital moments", "method": {"name": "r²SCAN with spin–orbit coupling, in the projected form, by second variation, summed by tetrahedra, without the spins' canting", "program": "dft", "known_error": "On 20 ferromagnetic metals in our tests, given their measured structures and orders, it had the measured easy direction for 16 and the anisotropy constant within a factor of two for 10, but another order can reverse its sign. r²SCAN has no unique form for spins that can tilt. On 60 random magnets with small cells, in the DFT code but with smearing, older PAW data and coarser k-meshes, the spin–orbit part in its multicollinear form, which we trust less, differed from the projected form's by a median of 21%, and had the other sign for 6."}, "notes": ["The anisotropy field is 2K/M, the magnetic hardness is √(K/μ₀M²), and the bound on the energy product is for a coercivity as large as that field.", "The anisotropy is for 0 K, and includes the dipolar energy. We haven't tested the orbital moments against measurements.", "An element's sites are numbered as they come in the structure.", "The remaining notes are on the crystal's structure and ground state.", "r²SCAN can give a metal moments that are too large, or that the real one lacks, and can choose the wrong order."], "caution": "The crystal's structure or ground state is in some doubt; see the notes after the results.", "values": {"anisotropy_constant_MJ_per_m3": 0.6, "anisotropy_energy_meV_per_magnetic_atom": 0.29, "easy_axis": "c", "direction_is_clear_of_the_k_point_error": true, "anisotropy_field_T": 3.7, "magnetic_hardness_parameter": 2.15, "bound_on_the_energy_product_kJ_per_m3": 33, "spin_magnetisation_T": 0.41, "orbital_moments_μB": {"spins along c": {"Cr": -0.008, "Se1": 0.005, "Se2": 0.001}, "spins along a": {"Cr": -0.003, "Se1": 0.011, "Se2": 0.003}}}, "structure": {"cell": {"a": 8.568, "c": 10.858}, "sites": [["Cr", "9d", 0.5, 0, 0.5], ["Se", "6c", 0, 0, 0.128], ["Se", "18f", 0.0142, 0.2605, 0.3683]], "relaxed_in": "r²SCAN", "starting_structure": "a calculated one from the Alexandria database"}, "ground_state": {"method": "r²SCAN", "program": "dft", "energy_above_hull_meV_per_atom": 31, "magnetic_order": "ferromagnetic"}, "notes_on_the_results": {"notes": ["Spin–orbit coupling is added to the collinear state by second variation. In r²SCAN the spin moments within atomic spheres are Cr 2.83, Se1 −0.30, Se2 −0.07 μB. The magnetic atoms are taken to be those of Cr.", "The easy axis is c. Spins at right angles to it, along a, cost 0.289 meV per magnetic atom more, so K = 0.60 MJ/m³.", "In meV per magnetic atom, the energy along a less that along c is made of +0.283 from spin–orbit coupling in second variation with smearing, +0.002 from removing the smearing and +0.004 from the dipolar fields between the atoms (without a sample's shape). Half the change in each element's spin–orbit energy is Cr −0.012, Se +0.289. That splits what two elements cause together equally between them, and would add up to the first part if second order were exact.", "Orbital moments are means over a site's atoms, projected on orthogonalised (Löwdin) atomic orbitals, in second variation, and positive where parallel to the atom's spin.", "The dipolar part is summed over the spin density of the run without spin–orbit coupling. It leaves out each atom's field on itself, taking an atom to be all the points that lie nearest to it.", "In its projected form, r²SCAN sees the spin density only along the direction that is being tested, so a tilt of the spins away from that direction has no exchange field. Symmetry lets the spins cant when they lie along some of these directions. The projected form leaves out the energy of that canting, which can exceed the whole anisotropy, and reverse its sign.", "The finest k-mesh has 1,728 points. The directions' energies are summed on it by tetrahedra, which have no smearing but converge more slowly with the k-mesh. The density, the spin and orbital moments and the elements' shares have a Gaussian smearing of 0.1 eV. The PAW data and the cutoff, of 528 eV, are the defaults of the DFT code.", "The remaining notes are on the crystal's structure and ground state.", "The ground state's bands, in r²SCAN, touch or overlap only slightly, and that functional can close a real gap."]}, "run_times": {"this_property": ["r²SCAN single point (11 atoms, 6×6×6 k-mesh, spin-polarised): 57 s on 4 vCPUs (Intel Xeon).", "NumPy and SciPy, dipolar sum over the spin density: 13 s on 4 vCPUs (Intel Xeon).", "r²SCAN single point with force-theorem magnetic anisotropy, continued from the converged state (11 atoms, 6×6×6 k-mesh, 12×12×12 k-mesh for the non-self-consistent bands, spin-polarised): 11 min on 4 vCPUs (Intel Xeon).", "Together these used 48 vCPU-minutes."]}}